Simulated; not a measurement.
{"formula": "SrInAlF6", "space_group": "P312", "property": "large polarons", "method": {"name": "r²SCAN, by Fröhlich's model and Feynman's solution of it, from the band masses, the Born charges and the vibrations at Γ", "program": "dft", "known_error": "In our tests on six simple semiconductors and halides, the electrons' coupling lay within 20% of the value that follows from measurements in five (listed by Devreese, arXiv:cond-mat/0004497) and was half of it in CuCl (whose measured phonon we took from memory), and holes, edges of d or f bands and compounds of Pb, Bi or Po weren't tested."}, "notes": ["Spin–orbit coupling is left out. Where an edge is made of the levels of In, other than s levels, it can change that carrier's mass severalfold, and the other values change with the mass.", "Masses are in electron masses, at the polar phonons' energy from each band edge, and α is the Fröhlich coupling. The model leaves out short-range forces, which can trap a carrier whatever its α.", "Here k is in the reciprocal vectors of the cell that is given.", "The remaining notes are on the crystal's structure and ground state.", "The gap of a halide in r²SCAN is typically 25 to 35% too narrow, by our tests."], "caution": "Some of these results are doubtful; see the notes after them.", "structure": {"cell": {"a": 5.836, "c": 5.395}, "sites": [["Sr", "1a", 0, 0, 0], ["In", "1d", "1/3", "2/3", 0.5], ["Al", "1e", "2/3", "1/3", 0], ["F", "6l", 0.4063, 0.0798, 0.8085]], "relaxed_in": "r²SCAN", "starting_structure": "a calculated one from the Alexandria database"}, "values": {"electron_frohlich_coupling": null, "electron_polaron_binding_meV": null, "electron_polaron_mass_m_e": null, "hole_frohlich_coupling": null, "hole_polaron_binding_meV": null, "hole_polaron_mass_m_e": null, "mean_longitudinal_polar_phonon_meV": null}, "ground_state": {"method": "r²SCAN", "program": "dft", "energy_above_hull_meV_per_atom": 128, "magnetic_order": "none"}, "notes_on_the_results": {"notes": ["A vibration at Γ is imaginary, at 44i cm⁻¹, so the crystal would distort. That vibration's kinetic energy is 67% F and 23% Sr.", "ε∞ is 2.32. What follows is for the undistorted crystal, and leaves out any vibration that stays imaginary with the long wave's own field. By the others, 1/ε∞ − 1/ε₀, as a mean over directions, is 0.349. The longitudinal polar modes that screen most lie between 10 and 78 meV. One mean stands for them only roughly. Of all this, only ε∞ counts as a value.", "Electrons, at M: the conductivity mass is 0.95, and α uses ⟨√m⟩² = 0.96. Summed over the polar modes, α is 8.00, and with a mean phonon of 30 meV the length √(ħ/2mω) is 11.6 Å. The polaron is bound by 286 meV, and its mass is 34. The polaron's binding and mass are unsure, since so strongly coupled a carrier may well trap itself and hop, which a large polaron's model doesn't describe. None of these numbers for the electrons counts as a value, since the crystal would distort.", "Holes, at a point near k = (0.34, 0.32, 0.17): the conductivity mass is 2.0, and α uses ⟨√m⟩² = 2.0. Summed over the polar modes, α is 11.43, and with a mean phonon of 30 meV the length √(ħ/2mω) is 8.1 Å. The polaron is bound by 494 meV, and its mass is 440. The polaron's binding and mass are unsure, since so strongly coupled a carrier may well trap itself and hop, which a large polaron's model doesn't describe. Another valley at A, 0.07 eV further from the gap, is left out. None of these numbers for the holes counts as a value, since the crystal would distort."]}, "run_times": {"this_property": ["r²SCAN DFPT Γ-point phonons, permittivity and Born charges with their ground state (9 atoms, 80 k-points, further k-points of its own for the field's response): 26 s on 16 vCPUs (Intel Xeon).", "r²SCAN single point with band energies, 5 runs (9 atoms, 80 k-points): from 6 s (bands at 1 k-point) to 16 s (bands at 98 k-points) on 4 vCPUs (Intel Xeon), summing to 41 s.", "r²SCAN single point with band energies (9 atoms, 80 k-points, bands at 197 k-points): 13 s on 16 vCPUs (Intel Xeon).", "Together these used 13 vCPU-minutes."]}}